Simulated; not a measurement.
{"molecule": "Mo(PhEt)", "what": "The cross section and rate for the ionisation of (ethylbenzene)molybdenum by electrons, with its polarisability, in the gas", "formula": "C8H10Mo", "ligands": {"PhEt": "ethylbenzene"}, "about": "Each species is calculated as one molecule in vacuum, in its lowest form found. Molecules are chosen to fill series, and some have never been made.", "series": ["The ions of MoL (L neutral), in the gas", "The ions of Mo(PhEt)(CO)ₙ, in the gas"], "method": {"structure": "The lowest form found of the neutral, a singlet, from starts that the learned potential OrbMol-v2 proposed. It was relaxed in ωB97X-D3(BJ), in PySCF.", "cross_section": "The binary-encounter-Bethe (BEB) model of Kim and Rudd (Phys. Rev. A 50, 3954), a formula with no fitted constant, on the binding and kinetic energies of Hartree–Fock orbitals from PySCF 2.15.1. Those are in def2-TZVP. The level with the largest share (100%) of the orbital that ωB97X-D3(BJ)'s ion lacks is moved to ωB97M-V's vertical ionisation energy, as is any that lies above that, and the others keep Hartree–Fock's energies, which are often too deep. The rates depend strongly on those levels, so they're rougher than the peak. It's the total over all the ions that a collision gives, but leaves out excitation followed by autoionisation. Orbitals of like energies are listed together. Atoms beyond Ne have that basis uncontracted, and SBKJC core potentials, after Huo and Kim (Chem. Phys. Lett. 319, 576). Ionisation from those cores is left out.", "on_G₀W₀'s_levels": "The same sum, on ωB97X-D3(BJ)'s orbitals in that basis, with their binding energies from PySCF's G₀W₀ (density-fitted, by analytic continuation), and with no level moved. Each estimates a band of the photoelectron spectrum, without spin–orbit coupling, though beyond about 20 eV a real band often breaks up into satellites. Levels that DFT puts deeper than 40 eV only keep DFT's energies, and are marked so. A level's make-up is Löwdin's, in the free atoms' orbitals.", "dipole_and_polarisability": "ωB97M-V without its VV10 term, in PySCF, with all electrons in x2c-TZVPPall and diffuse functions. The polarisability is the electronic part alone, from the dipole in small static fields."}, "checks_against_measurements": ["On 1 measured peak cross section of a transition metal's compound, BEB on Hartree–Fock's levels is off by 0.30 Å² (2.0%), but that is too few to judge. BEB on G₀W₀'s levels is off by 9.7%.", "The rates, and the cross sections away from the peak, aren't checked.", "On 23 measured first photoelectron bands of transition metals' compounds (mostly closed shells), G₀W₀ is off by a mean of 0.25 eV (2.6%) and at most 0.7 eV, which passes the limit of 5% that was set beforehand. Their deeper levels aren't checked.", "On 16 measured polarisabilities (of hydrides, halides, three metallocenes and OsO4), ωB97M-V is off by a mean of 0.31 Å³ (3.6%), which passes the limit of 6% that was set beforehand, as do its trends. It had no case like this one, so this counts as unchecked."], "vertical_ionisation_energy_eV": {"ωB97M-V": 5.75, "PBE0-D3(BJ)": 5.66, "r²SCAN-D4": 5.65, "B2GP-PLYP-D3(BJ)": 5.81, "CCSD(T)": 5.8}, "Hartree–Fock_orbitals_[binding_eV,kinetic_eV,electrons]": [[6.6, 40.6, 4], [7.4, 49.9, 2, "moved to the ionisation energy"], [10.0, 32.5, 2], [10.2, 31.0, 2], [12.5, 37.6, 2], [12.6, 33.0, 2], [12.9, 28.4, 2], [13.2, 32.2, 2], [13.8, 30.3, 2], [14.6, 31.6, 2], [15.2, 32.4, 2], [15.8, 30.2, 4], [16.8, 29.7, 2], [16.9, 33.1, 2], [18.4, 27.0, 2], [21.0, 36.4, 2], [22.0, 37.2, 2], [23.1, 36.5, 2], [26.3, 39.6, 2], [27.1, 41.4, 2], [28.4, 37.7, 2], [30.5, 39.7, 2], [48.3, 48.9, 6], [79.3, 32.4, 2], [305.2, 435.9, 16]], "BEB_cross_section_Å²": {"8 eV": 1.67, "10 eV": 3.46, "12 eV": 5.42, "15 eV": 8.54, "20 eV": 14.0, "30 eV": 21.3, "50 eV": 26.8, "70 eV": 27.6, "100 eV": 26.4, "200 eV": 20.5, "500 eV": 11.8, "1000 eV": 7.13}, "its_peak": {"eV": 67, "Å²": 27.6}, "BEB_rate_coefficient_for_Maxwellian_electrons_m³_per_s": {"kT = 2 eV": {"value": 4.1e-15, "with_the_methods'_highest_and_lowest_ionisation_energies": [4e-15, 4.2e-15]}, "kT = 3 eV": {"value": 1.7e-14, "with_the_methods'_highest_and_lowest_ionisation_energies": [1.7e-14, 1.7e-14]}, "kT = 5 eV": {"value": 6.6e-14, "with_the_methods'_highest_and_lowest_ionisation_energies": [6.6e-14, 6.7e-14]}, "kT = 10 eV": {"value": 2.4e-13, "with_the_methods'_highest_and_lowest_ionisation_energies": [2.4e-13, 2.5e-13]}}, "on_G₀W₀'s_levels": {"G₀W₀_levels_[binding_eV,kinetic_eV,electrons,make-up]": [[5.7, 48.3, 2, "91% Mo 4d"], [6.3, 41.8, 4, "64% Mo 4d, 34% C 2p"], [9.5, 34.6, 2, "83% C 2p"], [9.8, 33.0, 2, "85% C 2p"], [11.4, 38.4, 2, "75% C 2p, 22% H 1s"], [11.7, 34.2, 2, "61% C 2p, 37% H 1s"], [11.9, 29.8, 2, "86% C 2p"], [12.2, 32.5, 2, "59% C 2p, 38% H 1s"], [12.9, 31.0, 2, "65% C 2p, 31% H 1s"], [13.3, 31.8, 2, "81% C 2p"], [13.9, 33.2, 2, "78% C 2p"], [14.3, 32.0, 2, "70% C 2p, 24% H 1s"], [14.6, 29.9, 2, "69% C 2p, 23% H 1s"], [15.3, 29.8, 2, "77% C 2p"], [15.3, 33.7, 2, "46% C 2p, 35% H 1s"], [16.6, 27.6, 2, "58% C 2p, 26% H 1s"], [18.5, 36.9, 2, "47% C 2p, 27% C 2s"], [19.2, 37.8, 2, "50% C 2p, 31% C 2s"], [20.3, 37.4, 2, "39% C 2s, 33% C 2p"], [22.8, 41.5, 4, "55% C 2s, 24% C 2p"], [24.3, 38.4, 2, "60% C 2s, 20% C 2p"], [25.7, 40.2, 2, "68% C 2s"], [43.2, 49.1, 6, "96% Mo 4p", "DFT's"], [70.1, 32.8, 2, "95% Mo 4s", "DFT's"], [279.3, 435.5, 16, "99% C 1s", "DFT's"]], "BEB_cross_section_Å²": {"8 eV": 1.97, "10 eV": 3.94, "12 eV": 6.09, "15 eV": 9.97, "20 eV": 16.3, "30 eV": 24.5, "50 eV": 30.3, "70 eV": 30.9, "100 eV": 29.3, "200 eV": 22.6, "500 eV": 13.0, "1000 eV": 7.8}, "its_peak": {"eV": 64, "Å²": 30.9}, "BEB_rate_coefficient_for_Maxwellian_electrons_m³_per_s": {"kT = 2 eV": 4.8e-15, "kT = 3 eV": 2e-14, "kT = 5 eV": 7.7e-14, "kT = 10 eV": 2.8e-13}, "agreement": "Its first level, at 5.70 eV, is 1% below ωB97M-V's vertical ionisation energy without its spin–orbit shift. Its peak is 12% above that on Hartree–Fock's levels, and its rate at kT = 3 eV is 16% above theirs."}, "in_ωB97M-V": {"dipole_moment_D": 2.97, "mean_polarisability_Å³": 19.6}, "atoms_in_ωB97X-D3(BJ)_Å": "Mo 0.000 0.000 0.000; C 1.866 -3.940 -1.602; C 1.010 -3.133 -0.621; C 0.989 -1.659 -0.952; C -0.005 -1.124 -1.840; C -0.040 0.278 -2.138; C 0.936 1.157 -1.564; C 1.943 0.630 -0.691; C 1.973 -0.772 -0.396; H 1.871 -5.012 -1.347; H 2.908 -3.581 -1.596; H 1.486 -3.833 -2.630; H 1.391 -3.270 0.406; H -0.024 -3.521 -0.624; H -0.782 -1.784 -2.237; H -0.841 0.683 -2.762; H 0.882 2.233 -1.753; H 2.656 1.305 -0.210; H 2.711 -1.163 0.312", "run_times": ["ωB97X-D3(BJ) relaxations of a neutral species, with its vibrations, and its single points in four functionals and with spin–orbit coupling, and its ions at that structure, its Hartree–Fock orbitals and its dipole in small fields, in PySCF (19 atoms): 1,582 s on 8 vCPUs (AMD EPYC).", "ωB97X-D3(BJ) single points of a neutral and its cation, with the neutral's Hartree–Fock orbitals and G0W0 levels, in PySCF (19 atoms): 148 s on 8 vCPUs (Intel Xeon)."]}